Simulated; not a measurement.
{"formula": "RhPS4", "space_group": "P-1", "property": "lattice thermal conductivity", "of": {"temperature_K": 300}, "method": {"name": "the phonons' Boltzmann equation with three-phonon, four-phonon and isotope scattering, and wave-like tunnelling between branches, on forces from r²SCAN+rVV10", "program": "The DFT code, phono3py 4.13 and FourPhonon 1.3, with our own scripts for the force constants", "known_error": "In our test of r²SCAN+rVV10 near 300 K on 14 crystals of layers or chains, and none of molecules, it was typically a factor of 1.4 from the measured value, and mostly too high."}, "notes": ["The crystal is taken as perfectly ordered, and any mixing of its elements on one kind of site, as in a solid solution, would usually lower the conductivity, and greatly if their masses differ widely.", "The conductivity is a mean over directions, for the perfect lattice as it is at 0 K, whether or not that survives to this temperature.", "The force constants were fitted to the forces in 142 randomly displaced supercells, with Born charges found by perturbation theory with r²SCAN.", "Across weak bonds the value is the least sure: in three layered crystals, other random supercells moved it by 11 to 24%, and the ratio of the best direction to the worst by up to 37%.", "The strongest bonds set the cubic forces' share, which says little of a loosely held atom.", "The carriers' medians are weighted by the heat that each mode carries, and that of the free path needn't be the product of the other two. These medians follow whichever modes still carry the heat, so more scattering can raise them.", "The carriers' speed along a direction is only its part that way, and the figures that name no direction are of the mean.", "Branches are counted from the lowest at each wavevector.", "The phonons' mesh has 729 wavevectors, and a listed mode's share of the heat is that of all its equivalent wavevectors together. The modes nearest Γ also stand for the longer waves that the mesh misses, so their shares, and those of the lowest frequencies, depend on the mesh.", "Tunnelling between branches is in the conductivity, and is left out of the shares of the heat and of the medians.", "The grains' walls are taken to scatter every phonon. The values by axis within one grain include tunnelling.", "An element's sites are numbered in the order in which the structure lists them.", "Wavevectors q are in the reciprocal axes of the conventional cell.", "The remaining notes are on the crystal's structure and ground state.", "The gap in r²SCAN+rVV10 is typically 20 to 30% too narrow, by our tests."], "structure": {"cell": {"a": 5.853, "b": 6.547, "c": 6.853, "alpha": 94.74, "beta": 100.21, "gamma": 89.03}, "sites": [["Rh", "2i", 0.2281, 0.3879, 0.3859], ["P", "2i", 0.2944, 0.7308, 0.7339], ["S", "2i", 0.0581, 0.7283, 0.912], ["S", "2i", 0.0698, 0.7214, 0.457], ["S", "2i", 0.4329, 0.0853, 0.2534], ["S", "2i", 0.4613, 0.4455, 0.711]], "relaxed_in": "r²SCAN+rVV10", "starting_structure": "a calculated one from the Open Quantum Materials Database"}, "values": {"conductivity_W_per_m_K": 8.5, "conductivity_by_axis_W_per_m_K": {"a": 23, "b": 1.4, "c": 1.8}, "principal_conductivities_W_per_m_K": [1.0, 1.6, 23], "isotopically_pure_conductivity_W_per_m_K": 8.5, "conductivity_in_100_nm_grains_W_per_m_K": 5.3, "conductivity_by_axis_within_one_100_nm_grain_W_per_m_K": {"a": 14, "b": 0.92, "c": 1.2}, "frequency_below_which_heat_is_carried_in_100_nm_grains_cm-1": {"50%": 74, "90%": 169}, "percent_of_heat_by_the_lowest_three_branches_in_100_nm_grains": 52, "lattice_thermal_diffusivity_mm2_per_s": 5.2, "isochoric_heat_capacity_MJ_per_m3_K": 1.63, "heat_carriers": {"median_free_path_nm": 50, "median_speed_km_per_s": 3.4, "median_lifetime_ps": 12, "percent_of_heat_capacity_that_carries_half_the_heat": 1.7}, "heat_carriers_along_the_best_direction": {"median_speed_km_per_s": 4.2, "median_lifetime_ps": 11, "percent_of_heat_capacity_that_carries_half_the_heat": 1.3}, "heat_carriers_along_the_worst_direction": {"median_speed_km_per_s": 1.0, "median_lifetime_ps": 16, "percent_of_heat_capacity_that_carries_half_the_heat": 0.55}, "frequency_below_which_heat_is_carried_cm-1": {"50%": 49, "90%": 163}, "percent_of_heat_by_frequency_cm-1": {"0 to 60": 57, "60 to 80": 7, "80 to 100": 14, "100 to 120": 4, "120 to 140": 3, "140 to 160": 3, "160 to 180": 8, "over 180": 4}, "percent_of_heat_by_branch": {"1": 11, "2": 16, "3": 36, "4": 14, "5": 1, "6": 3, "7 to 36": 18}, "modes_that_carry_the_most_heat": [{"branch": 3, "at": "q = (1/9, 0, 0)", "equivalent_wavevectors": 2, "frequency_cm-1": 42, "speed_km_per_s": 6.4, "lifetime_ps": 69, "percent_of_heat": 3.2}, {"branch": 3, "at": "q = (1/9, −1/9, 0)", "equivalent_wavevectors": 2, "frequency_cm-1": 41, "speed_km_per_s": 6.1, "lifetime_ps": 64, "percent_of_heat": 2.2}, {"branch": 3, "at": "q = (1/9, 0, −1/9)", "equivalent_wavevectors": 2, "frequency_cm-1": 42, "speed_km_per_s": 6.1, "lifetime_ps": 55, "percent_of_heat": 2.1}, {"branch": 3, "at": "q = (1/9, 1/9, −1/9)", "equivalent_wavevectors": 2, "frequency_cm-1": 43, "speed_km_per_s": 6.3, "lifetime_ps": 50, "percent_of_heat": 1.7}, {"branch": 3, "at": "q = (1/9, −1/9, 1/9)", "equivalent_wavevectors": 2, "frequency_cm-1": 43, "speed_km_per_s": 6.2, "lifetime_ps": 50, "percent_of_heat": 1.5}, {"branch": 3, "at": "q = (1/9, 1/9, 0)", "equivalent_wavevectors": 2, "frequency_cm-1": 44, "speed_km_per_s": 6.2, "lifetime_ps": 41, "percent_of_heat": 1.4}, {"branch": 3, "at": "q = (1/9, 0, 1/9)", "equivalent_wavevectors": 2, "frequency_cm-1": 45, "speed_km_per_s": 6.1, "lifetime_ps": 37, "percent_of_heat": 1.2}, {"branch": 3, "at": "q = (−1/9, 1/9, 1/9)", "equivalent_wavevectors": 2, "frequency_cm-1": 42, "speed_km_per_s": 5.6, "lifetime_ps": 39, "percent_of_heat": 1.0}], "heat_capacity_weighted_anharmonic_linewidth_percent_of_frequency": 0.97, "cubic_forces_at_classical_thermal_displacements_percent_of_harmonic": 15, "four_phonon_percent_of_heat_carrying_phonons_scattering": 7, "tunnelling_percent_of_conductivity": 1}, "ground_state": {"method": "r²SCAN+rVV10", "program": "dft", "energy_above_hull_meV_per_atom": 81, "magnetic_order": "none"}, "notes_on_the_results": {"notes": ["The direction of the lowest principal value lies 37° from c.", "The conductivity would be 10% higher without four-phonon scattering, and 8% lower in the relaxation-time approximation.", "Our own correction for the longest sound waves, which phono3py's mesh samples poorly, gives 8% of the conductivity.", "By the fitted force constants, the lowest optical mode at Γ is 71 cm⁻¹, with 68% of its kinetic energy on S (26% on S1 and 23% on S3), 20% on Rh and 12% on P; and the lowest mode of the waves that double the cell, at q = (0, 1/2, 1/2), is 21 cm⁻¹, moving the atoms mostly along a, with 48% of its kinetic energy on S (13% on S4 and 12% on S2), 40% on Rh and 12% on P. Under 40 cm⁻¹ the fit can be off by tens of cm⁻¹, and can hide a weak instability. A mode can be low because its atoms are heavy, so these shares needn't show which atom is held most loosely.", "A separate calculation of its harmonic spectrum, by frozen waves, found no imaginary mode at its own wavevectors.", "The remaining notes are on the crystal's structure and ground state.", "The crystal lies 81 meV per atom above another structure of this formula, one from our own calculations in space group C2/m."]}, "run_times": {"this_property": ["Drawing of randomly displaced supercells: 3 s on 4 vCPUs (AMD EPYC).", "r²SCAN+rVV10 single point, 146 runs: from 4 s (36 atoms, 2×2×2 k-mesh) to 27 s (60 atoms, 12 k-points) on 16 vCPUs, summing to 32 min.", "r²SCAN DFPT permittivity and Born charges with their ground state (12 atoms, 90 k-points, further k-points of its own for the field's response): 43 s on 16 vCPUs (Intel Xeon).", "phono3py and FourPhonon, phonon Boltzmann transport with three-phonon scattering and randomly sampled four-phonon processes, after a fit of force constants to given forces (12 atoms, 729 three-phonon q-points): 7.9 min on 16 vCPUs (AMD EPYC).", "Together these used 11 vCPU-hours."]}}